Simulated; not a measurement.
{"formula": "NaLi4I5", "space_group": "I4/mmm", "property": "orbital make-up of the electronic states", "method": {"name": "r²SCAN+rVV10, with Löwdin's projections of the states", "program": "our DFT code", "known_error": "In our tests on 61 crystals, our DFT code and VASP agreed within 0.05 eV on a centre and 1 point on a share nine times in ten, but another choice of orbitals often changes a share by 10 to 60% of itself, and typically moves a centre by 0.1 eV, or by 0.3 for an early metal's d and 0.7 for a metal's p."}, "notes": ["Our DFT code projects the states on free atoms' orbitals, made orthogonal by Löwdin's method, and our own script averages over energy, so counts and shares are approximate.", "A shell's centre is the mean energy of the middle 80% of its filled states, over all its element's atoms, and its marks are the means around their 10% and 90% points. Its count includes its share of the bonds, so a formally empty shell has one too.", "Energies are from the valence-band top, and states are counted down to −17 eV. A shell may have gaps between its marks, so its centre is a mean and needn't be a level. Weight in a distant band can pull a mark far out, and the centre too.", "The shares of the highest filled and the lowest empty state are means over any states that are degenerate with them. Those within 0.3 eV can differ, since a flatter band nearby can outweigh that state.", "These states are calculated without spin–orbit coupling, which would split I 5p.", "The remaining notes are on the crystal's structure and ground state.", "The gap of a halide in r²SCAN+rVV10 is typically 25 to 35% too narrow, by our tests.", "With spin–orbit coupling a gap in r²SCAN+rVV10 is usually too narrow, so it needn't be nearer the real one than the gap without."], "caution": "Some of these results are doubtful; see the notes after them.", "structure": {"cell": {"a": 4.303, "c": 30.162}, "sites": [["Na", "2a", 0, 0, 0], ["Li", "4e", 0, 0, 0.2014], ["Li", "4e", 0, 0, 0.3969], ["I", "2b", 0, 0, 0.5], ["I", "4e", 0, 0, 0.1043], ["I", "4e", 0, 0, 0.2989]], "relaxed_in": "r²SCAN+rVV10", "starting_structure": "a calculated one from the Alexandria database"}, "values": {"filled_shells": {"I 5p": {"electrons_per_atom": 5.7, "centre_eV": -1.3, "lower_mark_eV": -2.5, "upper_mark_eV": -0.3}}, "shares_within_0.3_eV_of_the_valence_band_top_percent": {"I 5p": 99, "the rest": 1}, "shares_within_0.3_eV_of_the_conduction_band_bottom_percent": {"I 5p": 2, "the rest": 98}, "shares_of_the_highest_filled_state_percent": {"I 5p": 99, "the rest": 1}, "shares_of_the_lowest_empty_state_percent": {"the rest": 100}}, "ground_state": {"method": "r²SCAN+rVV10", "program": "our DFT code", "energy_above_hull_meV_per_atom": 11, "magnetic_order": "none"}, "notes_on_the_results": {"notes": ["The rest of the states lies in shells that aren't named, such as most elements' outer s, or in no orbital, as between the atoms. At the conduction-band bottom it is so large that the named shells are a poor description. Most metals' empty p shells aren't projected on, so their neighbours' counts and shares take in part of that weight."]}, "run_times": {"this_property": ["Our DFT code, r²SCAN+rVV10 single point with density of states (10 atoms, 6×6×6 k-mesh, 13×13×13 k-mesh for the density of states): 28 s on 16 vCPUs (Intel Xeon)."]}}